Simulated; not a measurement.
{"formula": "Zr4Ru2Rh", "space_group": "R-3m", "property": "Mössbauer parameters", "of": {"nucleus": "99Ru"}, "method": {"name": "r²SCAN", "program": "dft", "known_error": "In our tests its isomer shifts missed 11 measured ones by 0.06 mm/s on average, of a range of 1.9."}, "notes": ["The parameters are for atoms at rest. Velocities are for the γ ray of 89.4 keV. The coupling is eQVzz, for the excited level's tabulated quadrupole moment Q of +231 mb (Stone, IAEA, INDC(NDS)-0833, 2021).", "The isomer shift is against Ru metal, from the density at the nucleus by a straight line that is fitted to the measured shifts of 11 sites. Four of those are complex ions, which we calculated in salts of our own choice. We haven't compared this nucleus's calculated couplings with measured ones."], "structure": {"cell": {"a": 4.57, "c": 22.389}, "sites": [["Zr", "6c", 0, 0, 0.1284], ["Zr", "6c", 0, 0, 0.3787], ["Ru", "6c", 0, 0, 0.2517], ["Rh", "3a", 0, 0, 0]], "relaxed_in": "r²SCAN", "starting_structure": "a calculated one from the Alexandria database"}, "values": {"sites": {"Ru": {"isomer_shift_mm_per_s": 0.27, "quadrupole_coupling_mm_per_s": -0.04, "Vzz_1e21_V_per_m2": -0.58, "asymmetry": 0, "Vzz_axis": "along c (towards a neighbouring Zr)"}}}, "ground_state": {"method": "r²SCAN", "program": "dft", "energy_above_hull_meV_per_atom": 79, "magnetic_order": "none"}, "notes_on_the_results": {"notes": ["By Löwdin's projections, Ru's d orbitals hold 7.46 electrons, and dxy + dx²−y² − (dxz + dyz)/2 − dz² is +0.01, with z along the axis of Vzz. These counts move charge from anions to cations, so they compare only between sites with like neighbours, and to about 0.03 electron. A positive imbalance makes Vzz more positive, but uneven p orbitals, which aren't counted, often outweigh it."]}, "run_times": {"this_property": ["r²SCAN single point with electric field gradients (7 atoms, 2,916 k-points): 19 s on 16 vCPUs (Intel Xeon).", "r²SCAN single point with electric field gradients (7 atoms, 1,372 k-points): 45 s on 4 vCPUs (Intel Xeon).", "r²SCAN single point (7 atoms, 864 k-points): 41 s on 4 vCPUs (Intel Xeon).", "Together these used 11 vCPU-minutes."]}}